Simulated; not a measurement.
{"formula": "Pd6GaSb", "space_group": "P4/mmm", "property": "Bader charges", "method": {"name": "r²SCAN, with Bader's analysis of the density", "program": "our DFT code", "known_error": "In our tests on over 100 crystals, our DFT code's and VASP's mean charges of an element differed by 0.01 e in the median, and by about 0.3 e at most, in perchlorates, where our DFT code's match a calculation with all the electrons."}, "notes": ["A Bader charge is not an oxidation state: in a salt it's usually smaller, and in an alloy it also counts how the atoms share the space.", "Our own script averages the atoms' charges, and gives any maximum of the density on a bond between two like atoms of a non-metal or metalloid to those atoms.", "Electrons between the atoms, as in an electride, count as an atom's unless the density has a maximum there.", "The values leave out spin–orbit coupling."], "values": {"mean_charges_e": {"Pd": -0.23, "Ga": 0.67, "Sb": 0.7}, "mean_basin_volumes_Å3": {"Pd": 15.7, "Ga": 12.3, "Sb": 16.7}}, "structure": {"cell": {"a": 3.96, "c": 7.865}, "sites": [["Pd", "1a", 0, 0, 0], ["Pd", "1b", 0, 0, 0.5], ["Pd", "4i", 0, 0.5, 0.2425], ["Ga", "1c", 0.5, 0.5, 0], ["Sb", "1d", 0.5, 0.5, 0.5]], "relaxed_in": "r²SCAN", "starting_structure": "a calculated one from the Alexandria database"}, "ground_state": {"method": "r²SCAN", "program": "our DFT code", "energy_above_hull_meV_per_atom": 26, "magnetic_order": "none"}, "run_times": {"this_property": ["Our DFT code, r²SCAN single point with Bader charges (8 atoms, 810 k-points): 23 s on 4 vCPUs (AMD EPYC)."]}}